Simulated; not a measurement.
{"material": "amorphous Al₂Mg₂O₅ on GaN", "family": "amorphous insulators on GaN and silicon carbide", "design": {"channel": "GaN", "host": "Mg", "guest": "Al", "share": 0.5, "nitrogen": 0}, "what": "one periodic stack of amorphous Al₂Mg₂O₅ and GaN(0001), with two interfaces", "formula": "Al30Ga120Mg30H18N120O84", "method": "Quenched from the melt with the learned potential PET-MAD, and partly relaxed in r²SCAN with the channel's inner planes held. The barriers use this stack's line-up, HSE06 edges for the channel, and dielectric-dependent PBE0 edges for the vibrating glass. The channel is two mirrored halves, whose backs are capped with hydrogen and face each other across a gap.", "check_against_measurements": {"summary": "Barriers for holes were compared with 18 photoemission values from three groups, mostly of simple oxides on GaN. A change of insulator within one group's values was 0.63 eV off, against 1.03 eV for predicting no change, but among the metal oxides alone it was hardly better than predicting no change. Barriers for electrons failed the same check (1.6 eV off, no better than no change), and oxynitrides, the interface's own dipole and the other properties are unchecked.", "properties": {"barrier for holes": {"bar": "missed, with an error in a change of 0.63 eV, where 0.5 was allowed and predicting no change gives 1.03", "least_change_taken_as_resolved": "0.65 eV"}}, "failed": {"barrier for electrons": "an error in a change of 1.63 eV, against a bar of 0.50 and 1.60 for predicting no change"}}, "known_limit": "Against 12 measured cases on GaN and SiC, ten of this method's conduction edges were within about 0.8 eV, as often high as low. MgO's was about 3 eV too low, and that of an oxide of Al and Ti 1.5 eV too high. So a change in the barrier for electrons between insulators was no better than predicting none.", "caveats": ["By our own rule, a cell is partly crystallised if its cations' strongest Bragg peak is over half a perfect crystal's. Glassy ones have 0.15 to 0.4 of it, and some lie between.", "The hybrid's gaps of these glasses can miss those of real films by about 2 eV either way. Silica's is 9.9 eV against a measured 8.9 (Afanas'ev and Stesmans, 2000), and MgO's barriers on GaN are 2.3 eV for holes and 0.1 for electrons, against a measured 1.2 and 2.8 (Supardan and colleagues, 2019)."], "against_photoemission": "This very pair wasn't compared. In the check's Al₂O₃ on GaN, the insulator's conduction edge over the channel's valence edge is 0.13 eV above the median of 3 series of measurements (whose values span 0.8 eV), and the barrier for holes is within 0.1 eV of the median of 2 series of measurements (whose values span 0.8 eV). In the check's Al₀.₆₄Ti₀.₃₆O₁.₆₈ on GaN, the insulator's conduction edge over the channel's valence edge is 1.55 eV above one group's measured value, and the barrier for holes is 0.66 eV above one group's measured value. In the check's MgO on GaN, the insulator's conduction edge over the channel's valence edge is 2.91 eV below one group's measured value, and the barrier for holes is 1.12 eV above one group's measured value. This design may miss by another amount.", "quench_ps": 13.8, "partly_crystallised": false, "strongest_bragg_peak_of_the_cations": 0.359, "barriers_ev": {"electrons": 1.438, "holes": 1.999}, "r2scan_gap_at_one_k_point_ev": 2.218, "largest_force_left_ev_angstrom": 0.035, "structure_from_learned_potential": {"lattice_angstrom": [[9.567, 5.524, 0.0], [-9.567, 5.524, 0.0], [0.0, 0.0, 45.996]], "sites_fractional": [["Ga", 0.9996, 0.5035, 0.6093], ["Ga", 0.1628, 0.8335, 0.6093], ["Ga", 0.9919, 0.9947, 0.6099], ["Ga", 0.1675, 0.3377, 0.6103], ["Ga", 0.3283, 0.6695, 0.6066], ["Ga", 0.3305, 0.1668, 0.6095], ["Ga", 0.4976, 0.5016, 0.606], ["Ga", 0.6642, 0.835, 0.6097], ["Ga", 0.497, 0.0028, 0.6122], ["Ga", 0.6612, 0.334, 0.6117], ["Ga", 0.8338, 0.6686, 0.609], ["Ga", 0.8316, 0.1708, 0.613], ["N", 0.1626, 0.6696, 0.5941], ["N", 0.3311, 0.001, 0.5965], ["N", 0.1616, 0.1658, 0.5972], ["N", 0.3313, 0.502, 0.5947], ["N", 0.4991, 0.8378, 0.5964], ["N", 0.4971, 0.3326, 0.5955], ["N", 0.6666, 0.6697, 0.5953], ["N", 0.8294, 0.0029, 0.5967], ["N", 0.6642, 0.1696, 0.5976], ["N", 0.8274, 0.4981, 0.5966], ["N", 0.9972, 0.8331, 0.5951], ["N", 0.999, 0.3343, 0.597], ["Ga", 0.1655, 0.6669, 0.5526], ["Ga", 0.3336, 0.9999, 0.5538], ["Ga", 0.166, 0.1666, 0.554], ["Ga", 0.3323, 0.4997, 0.5526], ["Ga", 0.5006, 0.8348, 0.5536], ["Ga", 0.5003, 0.3324, 0.5531], ["Ga", 0.6676, 0.668, 0.553], ["Ga", 0.833, 0.0009, 0.554], ["Ga", 0.6665, 0.167, 0.5546], ["Ga", 0.8321, 0.4993, 0.5538], ["Ga", 0.9999, 0.8334, 0.5531], ["Ga", 0.9995, 0.333, 0.5542], ["N", 0.0, 0.5, 0.5396], ["N", 0.1667, 0.8333, 0.5396], ["N", 0.0, 0.0, 0.5396], ["N", 0.1667, 0.3333, 0.5396], ["N", 0.3333, 0.6667, 0.5396], ["N", 0.3333, 0.1667, 0.5396], ["N", 0.5, 0.5, 0.5396], ["N", 0.6667, 0.8333, 0.5396], ["N", 0.5, 0.0, 0.5396], ["N", 0.6667, 0.3333, 0.5396], ["N", 0.8333, 0.6667, 0.5396], ["N", 0.8333, 0.1667, 0.5396], ["Ga", 0.0, 0.5, 0.4971], ["Ga", 0.1667, 0.8333, 0.4971], ["Ga", 0.0, 0.0, 0.4971], ["Ga", 0.1667, 0.3333, 0.4971], ["Ga", 0.3333, 0.6667, 0.4971], ["Ga", 0.3333, 0.1667, 0.4971], ["Ga", 0.5, 0.5, 0.4971], ["Ga", 0.6667, 0.8333, 0.4971], ["Ga", 0.5, 0.0, 0.4971], ["Ga", 0.6667, 0.3333, 0.4971], ["Ga", 0.8333, 0.6667, 0.4971], ["Ga", 0.8333, 0.1667, 0.4971], ["N", 0.1667, 0.6667, 0.4832], ["N", 0.3333, 1.0, 0.4832], ["N", 0.1667, 0.1667, 0.4832], ["N", 0.3333, 0.5, 0.4832], ["N", 0.5, 0.8333, 0.4832], ["N", 0.5, 0.3333, 0.4832], ["N", 0.6667, 0.6667, 0.4832], ["N", 0.8333, 1.0, 0.4832], ["N", 0.6667, 0.1667, 0.4832], ["N", 0.8333, 0.5, 0.4832], ["N", 0.0, 0.8333, 0.4832], ["N", 1.0, 0.3333, 0.4832], ["Ga", 0.1667, 0.6667, 0.4406], ["Ga", 0.3333, 1.0, 0.4406], ["Ga", 0.1667, 0.1667, 0.4406], ["Ga", 0.3333, 0.5, 0.4406], ["Ga", 0.5, 0.8333, 0.4406], ["Ga", 0.5, 0.3333, 0.4406], ["Ga", 0.6667, 0.6667, 0.4406], ["Ga", 0.8333, 1.0, 0.4406], ["Ga", 0.6667, 0.1667, 0.4406], ["Ga", 0.8333, 0.5, 0.4406], ["Ga", 0.0, 0.8333, 0.4406], ["Ga", 1.0, 0.3333, 0.4406], ["N", 0.0, 0.5, 0.4267], ["N", 0.1667, 0.8333, 0.4267], ["N", 0.0, 0.0, 0.4267], ["N", 0.1667, 0.3333, 0.4267], ["N", 0.3333, 0.6667, 0.4267], ["N", 0.3333, 0.1667, 0.4267], ["N", 0.5, 0.5, 0.4267], ["N", 0.6667, 0.8333, 0.4267], ["N", 0.5, 0.0, 0.4267], ["N", 0.6667, 0.3333, 0.4267], ["N", 0.8333, 0.6667, 0.4267], ["N", 0.8333, 0.1667, 0.4267], ["Ga", 0.0, 0.5, 0.3841], ["Ga", 0.1667, 0.8333, 0.3841], ["Ga", 0.0, 0.0, 0.3841], ["Ga", 0.1667, 0.3333, 0.3841], ["Ga", 0.3333, 0.6667, 0.3841], ["Ga", 0.3333, 0.1667, 0.3841], ["Ga", 0.5, 0.5, 0.3841], ["Ga", 0.6667, 0.8333, 0.3841], ["Ga", 0.5, 0.0, 0.3841], ["Ga", 0.6667, 0.3333, 0.3841], ["Ga", 0.8333, 0.6667, 0.3841], ["Ga", 0.8333, 0.1667, 0.3841], ["N", 0.1667, 0.6667, 0.3702], ["N", 0.3333, 1.0, 0.3702], ["N", 0.1667, 0.1667, 0.3702], ["N", 0.3333, 0.5, 0.3702], ["N", 0.5, 0.8333, 0.3702], ["N", 0.5, 0.3333, 0.3702], ["N", 0.6667, 0.6667, 0.3702], ["N", 0.8333, 1.0, 0.3702], ["N", 0.6667, 0.1667, 0.3702], ["N", 0.8333, 0.5, 0.3702], ["N", 0.0, 0.8333, 0.3702], ["N", 1.0, 0.3333, 0.3702], ["H", 0.3333, 1.0, 0.3481], ["H", 0.1667, 0.1667, 0.3481], ["H", 0.3333, 0.5, 0.3481], ["H", 0.5, 0.8333, 0.3481], ["H", 0.6667, 0.6667, 0.3481], ["H", 0.6667, 0.1667, 0.3481], ["H", 0.8333, 0.5, 0.3481], ["H", 0.0, 0.8333, 0.3481], ["H", 1.0, 0.3333, 0.3481], ["Ga", 0.0004, 0.499, 0.9997], ["Ga", 0.1676, 0.8311, 0.0036], ["Ga", 1.0, 0.9944, 0.9995], ["Ga", 0.1708, 0.3323, 0.9982], ["Ga", 0.3357, 0.6673, 0.0004], ["Ga", 0.3372, 0.1706, 0.9993], ["Ga", 0.5035, 0.502, 0.0009], ["Ga", 0.6654, 0.8351, 0.0022], ["Ga", 0.4981, 0.9997, 0.9981], ["Ga", 0.6719, 0.3328, 0.9975], ["Ga", 0.8293, 0.6637, 0.0028], ["Ga", 0.8382, 0.1667, 0.997], ["N", 0.1676, 0.6636, 0.0149], ["N", 0.3348, 0.0027, 0.0135], ["N", 0.1666, 0.1641, 0.013], ["N", 0.3345, 0.4993, 0.0135], ["N", 0.4992, 0.836, 0.0142], ["N", 0.5059, 0.3356, 0.0133], ["N", 0.6644, 0.6682, 0.0156], ["N", 0.8364, 0.0009, 0.0133], ["N", 0.669, 0.1638, 0.0123], ["N", 0.835, 0.4979, 0.0143], ["N", 0.9991, 0.8301, 0.015], ["N", 0.0036, 0.3326, 0.0122], ["Ga", 0.1664, 0.6653, 0.057], ["Ga", 0.3349, 0.0014, 0.0564], ["Ga", 0.1668, 0.1665, 0.0559], ["Ga", 0.3332, 0.4996, 0.0562], ["Ga", 0.4996, 0.8342, 0.0565], ["Ga", 0.5016, 0.3338, 0.056], ["Ga", 0.6659, 0.6666, 0.0575], ["Ga", 0.8342, 0.0011, 0.0561], ["Ga", 0.6673, 0.1663, 0.0552], ["Ga", 0.8334, 0.4988, 0.0564], ["Ga", 0.9996, 0.8333, 0.0572], ["Ga", 0.0003, 0.3327, 0.0555], ["N", 0.0, 0.5, 0.0704], ["N", 0.1667, 0.8333, 0.0704], ["N", 0.0, 0.0, 0.0704], ["N", 0.1667, 0.3333, 0.0704], ["N", 0.3333, 0.6667, 0.0704], ["N", 0.3333, 0.1667, 0.0704], ["N", 0.5, 0.5, 0.0704], ["N", 0.6667, 0.8333, 0.0704], ["N", 0.5, 0.0, 0.0704], ["N", 0.6667, 0.3333, 0.0704], ["N", 0.8333, 0.6667, 0.0704], ["N", 0.8333, 0.1667, 0.0704], ["Ga", 0.0, 0.5, 0.1129], ["Ga", 0.1667, 0.8333, 0.1129], ["Ga", 0.0, 0.0, 0.1129], ["Ga", 0.1667, 0.3333, 0.1129], ["Ga", 0.3333, 0.6667, 0.1129], ["Ga", 0.3333, 0.1667, 0.1129], ["Ga", 0.5, 0.5, 0.1129], ["Ga", 0.6667, 0.8333, 0.1129], ["Ga", 0.5, 0.0, 0.1129], ["Ga", 0.6667, 0.3333, 0.1129], ["Ga", 0.8333, 0.6667, 0.1129], ["Ga", 0.8333, 0.1667, 0.1129], ["N", 0.1667, 0.6667, 0.1268], ["N", 0.3333, 1.0, 0.1268], ["N", 0.1667, 0.1667, 0.1268], ["N", 0.3333, 0.5, 0.1268], ["N", 0.5, 0.8333, 0.1268], ["N", 0.5, 0.3333, 0.1268], ["N", 0.6667, 0.6667, 0.1268], ["N", 0.8333, 1.0, 0.1268], ["N", 0.6667, 0.1667, 0.1268], ["N", 0.8333, 0.5, 0.1268], ["N", 0.0, 0.8333, 0.1268], ["N", 1.0, 0.3333, 0.1268], ["Ga", 0.1667, 0.6667, 0.1694], ["Ga", 0.3333, 1.0, 0.1694], ["Ga", 0.1667, 0.1667, 0.1694], ["Ga", 0.3333, 0.5, 0.1694], ["Ga", 0.5, 0.8333, 0.1694], ["Ga", 0.5, 0.3333, 0.1694], ["Ga", 0.6667, 0.6667, 0.1694], ["Ga", 0.8333, 1.0, 0.1694], ["Ga", 0.6667, 0.1667, 0.1694], ["Ga", 0.8333, 0.5, 0.1694], ["Ga", 0.0, 0.8333, 0.1694], ["Ga", 1.0, 0.3333, 0.1694], ["N", 0.0, 0.5, 0.1833], ["N", 0.1667, 0.8333, 0.1833], ["N", 0.0, 0.0, 0.1833], ["N", 0.1667, 0.3333, 0.1833], ["N", 0.3333, 0.6667, 0.1833], ["N", 0.3333, 0.1667, 0.1833], ["N", 0.5, 0.5, 0.1833], ["N", 0.6667, 0.8333, 0.1833], ["N", 0.5, 0.0, 0.1833], ["N", 0.6667, 0.3333, 0.1833], ["N", 0.8333, 0.6667, 0.1833], ["N", 0.8333, 0.1667, 0.1833], ["Ga", 0.0, 0.5, 0.2259], ["Ga", 0.1667, 0.8333, 0.2259], ["Ga", 0.0, 0.0, 0.2259], ["Ga", 0.1667, 0.3333, 0.2259], ["Ga", 0.3333, 0.6667, 0.2259], ["Ga", 0.3333, 0.1667, 0.2259], ["Ga", 0.5, 0.5, 0.2259], ["Ga", 0.6667, 0.8333, 0.2259], ["Ga", 0.5, 0.0, 0.2259], ["Ga", 0.6667, 0.3333, 0.2259], ["Ga", 0.8333, 0.6667, 0.2259], ["Ga", 0.8333, 0.1667, 0.2259], ["N", 0.1667, 0.6667, 0.2398], ["N", 0.3333, 1.0, 0.2398], ["N", 0.1667, 0.1667, 0.2398], ["N", 0.3333, 0.5, 0.2398], ["N", 0.5, 0.8333, 0.2398], ["N", 0.5, 0.3333, 0.2398], ["N", 0.6667, 0.6667, 0.2398], ["N", 0.8333, 1.0, 0.2398], ["N", 0.6667, 0.1667, 0.2398], ["N", 0.8333, 0.5, 0.2398], ["N", 0.0, 0.8333, 0.2398], ["N", 1.0, 0.3333, 0.2398], ["H", 0.3333, 1.0, 0.262], ["H", 0.1667, 0.1667, 0.262], ["H", 0.3333, 0.5, 0.262], ["H", 0.5, 0.8333, 0.262], ["H", 0.6667, 0.6667, 0.262], ["H", 0.6667, 0.1667, 0.262], ["H", 0.8333, 0.5, 0.262], ["H", 0.0, 0.8333, 0.262], ["H", 1.0, 0.3333, 0.262], ["O", 0.4115, 0.3568, 0.699], ["Al", 0.5308, 0.3324, 0.7866], ["Mg", 0.8124, 0.0594, 0.8791], ["Al", 0.2971, 0.014, 0.797], ["O", 0.1644, 0.3227, 0.7844], ["O", 0.1288, 0.3069, 0.8455], ["O", 0.9574, 0.819, 0.8718], ["O", 0.1779, 0.9597, 0.9148], ["Al", 0.7747, 0.6953, 0.7235], ["Al", 0.2765, 0.5181, 0.668], ["O", 0.0015, 0.5307, 0.648], ["O", 0.0142, 0.5216, 0.959], ["O", 0.7538, 0.2001, 0.8677], ["O", 0.2974, 0.793, 0.692], ["Mg", 0.9679, 0.7598, 0.8313], ["Al", 0.4823, 0.3446, 0.6643], ["O", 0.8218, 0.5902, 0.7446], ["O", 0.1473, 0.9999, 0.6911], ["O", 0.3292, 0.6899, 0.9607], ["Mg", 0.6262, 0.6879, 0.7829], ["O", 0.0012, 0.6826, 0.6914], ["O", 0.8514, 0.1573, 0.9564], ["Mg", 0.4915, 0.8335, 0.6726], ["O", 0.2025, 0.1368, 0.7396], ["Mg", 0.8296, 0.0079, 0.674], ["Mg", 0.6424, 0.9135, 0.7387], ["Al", 0.3599, 0.352, 0.9443], ["O", 0.5444, 0.1843, 0.9071], ["O", 0.1301, 0.979, 0.8096], ["Al", 0.6603, 0.6715, 0.9472], ["O", 0.202, 0.4171, 0.8996], ["O", 0.5677, 0.3449, 0.859], ["Al", 0.0005, 0.2098, 0.7668], ["O", 0.8288, 0.7755, 0.7985], ["Mg", 0.8173, 0.5738, 0.7908], ["O", 0.0276, 0.6769, 0.7963], ["Al", 0.553, 0.9414, 0.8164], ["O", 0.3612, 0.8824, 0.8126], ["O", 0.6148, 0.8496, 0.7964], ["O", 0.653, 0.8202, 0.9615], ["O", 0.6472, 0.0022, 0.9098], ["Mg", 0.8365, 0.517, 0.9422], ["O", 0.4366, 0.1045, 0.7108], ["O", 0.3569, 0.2007, 0.9594], ["Mg", 0.7573, 0.8646, 0.8277], ["O", 0.6597, 0.9776, 0.6975], ["Al", 0.8255, 0.6932, 0.8959], ["Mg", 0.2604, 0.4433, 0.819], ["O", 0.7821, 0.5604, 0.8362], ["Mg", 0.2461, 0.7553, 0.7761], ["O", 0.7876, 0.6421, 0.964], ["Al", 0.5257, 0.7369, 0.8694], ["O", 0.5136, 0.504, 0.6467], ["O", 0.1978, 0.6819, 0.9102], ["O", 0.8204, 0.1647, 0.6526], ["O", 0.9026, 0.0437, 0.8422], ["Al", 0.1419, 0.6722, 0.6697], ["Mg", 0.7687, 0.3802, 0.8501], ["Al", 0.3169, 0.8211, 0.8493], ["O", 0.3409, 0.1862, 0.6502], ["O", 0.4651, 0.6952, 0.9057], ["O", 0.4889, 0.0002, 0.6524], ["O", 0.4051, 0.9877, 0.867], ["Al", 0.0523, 0.8607, 0.9423], ["Mg", 0.983, 0.572, 0.7265], ["O", 0.8717, 0.1978, 0.791], ["Mg", 0.1502, 0.1587, 0.6666], ["Al", 0.5934, 0.5144, 0.8405], ["Al", 0.0078, 0.8414, 0.674], ["Al", 0.5627, 0.3514, 0.898], ["Al", 0.1709, 0.6703, 0.9482], ["O", 0.9801, 0.9744, 0.6499], ["O", 0.2293, 0.1573, 0.8656], ["O", 0.4268, 0.6298, 0.6909], ["Al", 0.3054, 0.6727, 0.7191], ["O", 0.1992, 0.3326, 0.9579], ["O", 0.5687, 0.4982, 0.8002], ["O", 0.504, 0.3252, 0.749], ["O", 0.3428, 0.6788, 0.8592], ["O", 0.4916, 0.0021, 0.9572], ["O", 0.8241, 0.676, 0.6502], ["Al", 0.2848, 0.5989, 0.896], ["O", 0.6161, 0.1167, 0.8146], ["O", 0.9615, 0.095, 0.9069], ["O", 0.6411, 0.6916, 0.8528], ["O", 0.7075, 0.355, 0.782], ["O", 0.7044, 0.3328, 0.9585], ["O", 0.1594, 0.8163, 0.963], ["Al", 0.2664, 0.3378, 0.8729], ["Al", 0.7146, 0.1947, 0.7843], ["Al", 0.5845, 0.0738, 0.8822], ["O", 0.0078, 0.1506, 0.6958], ["O", 0.407, 0.1877, 0.8073], ["O", 0.949, 0.4292, 0.8338], ["Al", 0.3673, 0.214, 0.725], ["O", 0.4043, 0.3484, 0.9072], ["O", 0.9609, 0.7051, 0.9208], ["Mg", 0.3712, 0.0668, 0.9338], ["O", 0.3026, 0.661, 0.646], ["Mg", 0.5043, 0.8364, 0.9379], ["O", 0.7218, 0.507, 0.904], ["O", 0.8288, 0.3821, 0.7057], ["Mg", 0.6982, 0.37, 0.7371], ["O", 0.1527, 0.5224, 0.6921], ["O", 0.3413, 0.5353, 0.7408], ["O", 0.8958, 0.8553, 0.7066], ["O", 0.4341, 0.8282, 0.7402], ["O", 0.1331, 0.7259, 0.8492], ["O", 0.2024, 0.3538, 0.6505], ["Mg", 0.989, 0.9239, 0.779], ["O", 0.1496, 0.8298, 0.6496], ["O", 0.9828, 0.9535, 0.9597], ["Mg", 0.071, 0.0192, 0.8892], ["Mg", 0.8291, 0.972, 0.9382], ["Mg", 0.1069, 0.7763, 0.8903], ["O", 0.0256, 0.3436, 0.7426], ["Mg", 0.985, 0.3222, 0.7008], ["O", 0.6311, 0.7024, 0.7407], ["Al", 0.6603, 0.6583, 0.6613], ["O", 0.9442, 0.0362, 0.7535], ["O", 0.7455, 0.769, 0.9154], ["O", 0.5942, 0.9092, 0.8534], ["Al", 0.4819, 0.5478, 0.7178], ["Mg", 0.6749, 0.1576, 0.9407], ["O", 0.6243, 0.0983, 0.7527], ["O", 0.5029, 0.5129, 0.9588], ["Mg", 0.9293, 0.2446, 0.8335], ["O", 0.6552, 0.8102, 0.6508], ["Al", 0.1814, 0.4726, 0.7616], ["Al", 0.0757, 0.584, 0.8204], ["Mg", 0.3998, 0.1629, 0.8511], ["Mg", 0.3148, 0.9808, 0.6766], ["Mg", 0.0453, 0.2714, 0.9299], ["Al", 0.0461, 0.0434, 0.7192], ["O", 0.4038, 0.4545, 0.8484], ["O", 0.2099, 0.5746, 0.7989], ["O", 0.6418, 0.3414, 0.6541], ["O", 0.3045, 0.9548, 0.7629], ["Al", 0.448, 0.9974, 0.7392], ["O", 0.1623, 0.621, 0.7449], ["Mg", 0.8376, 0.5027, 0.6707], ["Mg", 0.1044, 0.1266, 0.8317], ["Mg", 0.6578, 0.1416, 0.6759], ["O", 0.6528, 0.5871, 0.6964]]}, "structure_after_r2scan": {"lattice_angstrom": [[9.567, 5.524, 0.0], [-9.567, 5.524, 0.0], [0.0, 0.0, 45.996]], "sites_fractional": [["Ga", 0.0017, 0.5015, 0.6097], ["Ga", 0.1649, 0.8316, 0.6095], ["Ga", 0.994, 0.9926, 0.61], ["Ga", 0.1695, 0.3355, 0.6106], ["Ga", 0.33, 0.6672, 0.6069], ["Ga", 0.3329, 0.1655, 0.6098], ["Ga", 0.5, 0.4998, 0.6064], ["Ga", 0.6662, 0.8326, 0.6099], ["Ga", 0.4989, 0.0007, 0.6125], ["Ga", 0.664, 0.3324, 0.6119], ["Ga", 0.8364, 0.6672, 0.6093], ["Ga", 0.833, 0.1677, 0.6133], ["N", 0.1646, 0.6677, 0.5943], ["N", 0.3331, 0.9995, 0.5967], ["N", 0.1639, 0.1644, 0.5972], ["N", 0.3336, 0.5003, 0.595], ["N", 0.5009, 0.8356, 0.5966], ["N", 0.4996, 0.3313, 0.5957], ["N", 0.669, 0.6679, 0.5954], ["N", 0.8312, 0.0005, 0.5968], ["N", 0.6659, 0.1678, 0.5978], ["N", 0.8298, 0.4969, 0.5967], ["N", 0.9997, 0.8315, 0.5951], ["N", 0.0008, 0.3323, 0.5973], ["Ga", 0.1657, 0.6669, 0.5528], ["Ga", 0.3338, 0.9997, 0.554], ["Ga", 0.1662, 0.1664, 0.5542], ["Ga", 0.3326, 0.4996, 0.5528], ["Ga", 0.5008, 0.8348, 0.5538], ["Ga", 0.5005, 0.3323, 0.5533], ["Ga", 0.6678, 0.6678, 0.5531], ["Ga", 0.8331, 0.0008, 0.5542], ["Ga", 0.6668, 0.1669, 0.5548], ["Ga", 0.8324, 0.4991, 0.554], ["Ga", 0.0002, 0.8332, 0.5532], ["Ga", 0.9997, 0.3326, 0.5544], ["N", 0.0, 0.5, 0.5396], ["N", 0.1667, 0.8333, 0.5396], ["N", 0.0, 0.0, 0.5396], ["N", 0.1667, 0.3333, 0.5396], ["N", 0.3333, 0.6667, 0.5396], ["N", 0.3333, 0.1667, 0.5396], ["N", 0.5, 0.5, 0.5396], ["N", 0.6667, 0.8333, 0.5396], ["N", 0.5, 0.0, 0.5396], ["N", 0.6667, 0.3333, 0.5396], ["N", 0.8333, 0.6667, 0.5396], ["N", 0.8333, 0.1667, 0.5396], ["Ga", 0.0, 0.5, 0.4971], ["Ga", 0.1667, 0.8333, 0.4971], ["Ga", 0.0, 0.0, 0.4971], ["Ga", 0.1667, 0.3333, 0.4971], ["Ga", 0.3333, 0.6667, 0.4971], ["Ga", 0.3333, 0.1667, 0.4971], ["Ga", 0.5, 0.5, 0.4971], ["Ga", 0.6667, 0.8333, 0.4971], ["Ga", 0.5, 0.0, 0.4971], ["Ga", 0.6667, 0.3333, 0.4971], ["Ga", 0.8333, 0.6667, 0.4971], ["Ga", 0.8333, 0.1667, 0.4971], ["N", 0.1667, 0.6667, 0.4832], ["N", 0.3333, 1.0, 0.4832], ["N", 0.1667, 0.1667, 0.4832], ["N", 0.3333, 0.5, 0.4832], ["N", 0.5, 0.8333, 0.4832], ["N", 0.5, 0.3333, 0.4832], ["N", 0.6667, 0.6667, 0.4832], ["N", 0.8333, 1.0, 0.4832], ["N", 0.6667, 0.1667, 0.4832], ["N", 0.8333, 0.5, 0.4832], ["N", 0.0, 0.8333, 0.4832], ["N", 1.0, 0.3333, 0.4832], ["Ga", 0.1667, 0.6667, 0.4406], ["Ga", 0.3333, 1.0, 0.4406], ["Ga", 0.1667, 0.1667, 0.4406], ["Ga", 0.3333, 0.5, 0.4406], ["Ga", 0.5, 0.8333, 0.4406], ["Ga", 0.5, 0.3333, 0.4406], ["Ga", 0.6667, 0.6667, 0.4406], ["Ga", 0.8333, 1.0, 0.4406], ["Ga", 0.6667, 0.1667, 0.4406], ["Ga", 0.8333, 0.5, 0.4406], ["Ga", 0.0, 0.8333, 0.4406], ["Ga", 1.0, 0.3333, 0.4406], ["N", 0.0, 0.5, 0.4267], ["N", 0.1667, 0.8333, 0.4267], ["N", 0.0, 0.0, 0.4267], ["N", 0.1667, 0.3333, 0.4267], ["N", 0.3333, 0.6667, 0.4267], ["N", 0.3333, 0.1667, 0.4267], ["N", 0.5, 0.5, 0.4267], ["N", 0.6667, 0.8333, 0.4267], ["N", 0.5, 0.0, 0.4267], ["N", 0.6667, 0.3333, 0.4267], ["N", 0.8333, 0.6667, 0.4267], ["N", 0.8333, 0.1667, 0.4267], ["Ga", 0.0, 0.5, 0.3841], ["Ga", 0.1667, 0.8333, 0.3841], ["Ga", 0.0, 0.0, 0.3841], ["Ga", 0.1667, 0.3333, 0.3841], ["Ga", 0.3333, 0.6667, 0.3841], ["Ga", 0.3333, 0.1667, 0.3841], ["Ga", 0.5, 0.5, 0.3841], ["Ga", 0.6667, 0.8333, 0.3841], ["Ga", 0.5, 0.0, 0.3841], ["Ga", 0.6667, 0.3333, 0.3841], ["Ga", 0.8333, 0.6667, 0.3841], ["Ga", 0.8333, 0.1667, 0.3841], ["N", 0.1667, 0.6667, 0.3702], ["N", 0.3333, 1.0, 0.3702], ["N", 0.1667, 0.1667, 0.3702], ["N", 0.3333, 0.5, 0.3702], ["N", 0.5, 0.8333, 0.3702], ["N", 0.5, 0.3333, 0.3702], ["N", 0.6667, 0.6667, 0.3702], ["N", 0.8333, 1.0, 0.3702], ["N", 0.6667, 0.1667, 0.3702], ["N", 0.8333, 0.5, 0.3702], ["N", 0.0, 0.8333, 0.3702], ["N", 1.0, 0.3333, 0.3702], ["H", 0.3333, 1.0, 0.3481], ["H", 0.1667, 0.1667, 0.3481], ["H", 0.3333, 0.5, 0.3481], ["H", 0.5, 0.8333, 0.3481], ["H", 0.6667, 0.6667, 0.3481], ["H", 0.6667, 0.1667, 0.3481], ["H", 0.8333, 0.5, 0.3481], ["H", 0.0, 0.8333, 0.3481], ["H", 1.0, 0.3333, 0.3481], ["Ga", 1.0, 0.5003, 0.9993], ["Ga", 0.1661, 0.8319, 0.0031], ["Ga", 0.9996, 0.995, 0.9991], ["Ga", 0.1705, 0.3335, 0.9981], ["Ga", 0.3351, 0.6682, 0.0008], ["Ga", 0.3364, 0.1718, 0.9996], ["Ga", 0.504, 0.5035, 0.0005], ["Ga", 0.6657, 0.835, 0.0021], ["Ga", 0.497, 0.0002, 0.9989], ["Ga", 0.6719, 0.3346, 0.9978], ["Ga", 0.829, 0.6654, 0.0024], ["Ga", 0.839, 0.1675, 0.9974], ["N", 0.1668, 0.6649, 0.0149], ["N", 0.333, 0.0032, 0.0137], ["N", 0.1656, 0.165, 0.013], ["N", 0.3347, 0.5001, 0.0134], ["N", 0.4994, 0.8364, 0.0144], ["N", 0.5056, 0.3368, 0.0134], ["N", 0.664, 0.6684, 0.0157], ["N", 0.8364, 0.0012, 0.0134], ["N", 0.6693, 0.1652, 0.0125], ["N", 0.8352, 0.5001, 0.0142], ["N", 0.9987, 0.8312, 0.0149], ["N", 0.0039, 0.3345, 0.0122], ["Ga", 0.1662, 0.6656, 0.0568], ["Ga", 0.3342, 0.0013, 0.0563], ["Ga", 0.1664, 0.1664, 0.0557], ["Ga", 0.3332, 0.4997, 0.0561], ["Ga", 0.4997, 0.8342, 0.0566], ["Ga", 0.5016, 0.334, 0.0559], ["Ga", 0.6658, 0.6666, 0.0573], ["Ga", 0.8343, 0.001, 0.056], ["Ga", 0.6674, 0.1666, 0.0552], ["Ga", 0.8335, 0.4993, 0.0563], ["Ga", 0.9995, 0.8335, 0.0569], ["Ga", 0.0005, 0.3333, 0.0554], ["N", 0.0, 0.5, 0.0704], ["N", 0.1667, 0.8333, 0.0704], ["N", 0.0, 0.0, 0.0704], ["N", 0.1667, 0.3333, 0.0704], ["N", 0.3333, 0.6667, 0.0704], ["N", 0.3333, 0.1667, 0.0704], ["N", 0.5, 0.5, 0.0704], ["N", 0.6667, 0.8333, 0.0704], ["N", 0.5, 0.0, 0.0704], ["N", 0.6667, 0.3333, 0.0704], ["N", 0.8333, 0.6667, 0.0704], ["N", 0.8333, 0.1667, 0.0704], ["Ga", 0.0, 0.5, 0.1129], ["Ga", 0.1667, 0.8333, 0.1129], ["Ga", 0.0, 0.0, 0.1129], ["Ga", 0.1667, 0.3333, 0.1129], ["Ga", 0.3333, 0.6667, 0.1129], ["Ga", 0.3333, 0.1667, 0.1129], ["Ga", 0.5, 0.5, 0.1129], ["Ga", 0.6667, 0.8333, 0.1129], ["Ga", 0.5, 0.0, 0.1129], ["Ga", 0.6667, 0.3333, 0.1129], ["Ga", 0.8333, 0.6667, 0.1129], ["Ga", 0.8333, 0.1667, 0.1129], ["N", 0.1667, 0.6667, 0.1268], ["N", 0.3333, 1.0, 0.1268], ["N", 0.1667, 0.1667, 0.1268], ["N", 0.3333, 0.5, 0.1268], ["N", 0.5, 0.8333, 0.1268], ["N", 0.5, 0.3333, 0.1268], ["N", 0.6667, 0.6667, 0.1268], ["N", 0.8333, 1.0, 0.1268], ["N", 0.6667, 0.1667, 0.1268], ["N", 0.8333, 0.5, 0.1268], ["N", 0.0, 0.8333, 0.1268], ["N", 1.0, 0.3333, 0.1268], ["Ga", 0.1667, 0.6667, 0.1694], ["Ga", 0.3333, 1.0, 0.1694], ["Ga", 0.1667, 0.1667, 0.1694], ["Ga", 0.3333, 0.5, 0.1694], ["Ga", 0.5, 0.8333, 0.1694], ["Ga", 0.5, 0.3333, 0.1694], ["Ga", 0.6667, 0.6667, 0.1694], ["Ga", 0.8333, 1.0, 0.1694], ["Ga", 0.6667, 0.1667, 0.1694], ["Ga", 0.8333, 0.5, 0.1694], ["Ga", 0.0, 0.8333, 0.1694], ["Ga", 1.0, 0.3333, 0.1694], ["N", 0.0, 0.5, 0.1833], ["N", 0.1667, 0.8333, 0.1833], ["N", 0.0, 0.0, 0.1833], ["N", 0.1667, 0.3333, 0.1833], ["N", 0.3333, 0.6667, 0.1833], ["N", 0.3333, 0.1667, 0.1833], ["N", 0.5, 0.5, 0.1833], ["N", 0.6667, 0.8333, 0.1833], ["N", 0.5, 0.0, 0.1833], ["N", 0.6667, 0.3333, 0.1833], ["N", 0.8333, 0.6667, 0.1833], ["N", 0.8333, 0.1667, 0.1833], ["Ga", 0.0, 0.5, 0.2259], ["Ga", 0.1667, 0.8333, 0.2259], ["Ga", 0.0, 0.0, 0.2259], ["Ga", 0.1667, 0.3333, 0.2259], ["Ga", 0.3333, 0.6667, 0.2259], ["Ga", 0.3333, 0.1667, 0.2259], ["Ga", 0.5, 0.5, 0.2259], ["Ga", 0.6667, 0.8333, 0.2259], ["Ga", 0.5, 0.0, 0.2259], ["Ga", 0.6667, 0.3333, 0.2259], ["Ga", 0.8333, 0.6667, 0.2259], ["Ga", 0.8333, 0.1667, 0.2259], ["N", 0.1667, 0.6667, 0.2398], ["N", 0.3333, 1.0, 0.2398], ["N", 0.1667, 0.1667, 0.2398], ["N", 0.3333, 0.5, 0.2398], ["N", 0.5, 0.8333, 0.2398], ["N", 0.5, 0.3333, 0.2398], ["N", 0.6667, 0.6667, 0.2398], ["N", 0.8333, 1.0, 0.2398], ["N", 0.6667, 0.1667, 0.2398], ["N", 0.8333, 0.5, 0.2398], ["N", 0.0, 0.8333, 0.2398], ["N", 1.0, 0.3333, 0.2398], ["H", 0.3333, 1.0, 0.262], ["H", 0.1667, 0.1667, 0.262], ["H", 0.3333, 0.5, 0.262], ["H", 0.5, 0.8333, 0.262], ["H", 0.6667, 0.6667, 0.262], ["H", 0.6667, 0.1667, 0.262], ["H", 0.8333, 0.5, 0.262], ["H", 0.0, 0.8333, 0.262], ["H", 1.0, 0.3333, 0.262], ["O", 0.4262, 0.3548, 0.6998], ["Al", 0.5447, 0.3244, 0.7877], ["Mg", 0.815, 0.0599, 0.8775], ["Al", 0.3153, 0.004, 0.7988], ["O", 0.1778, 0.3161, 0.7849], ["O", 0.1541, 0.3088, 0.8445], ["O", 0.9627, 0.8196, 0.8699], ["O", 0.1734, 0.9569, 0.9146], ["Al", 0.7826, 0.6927, 0.724], ["Al", 0.2825, 0.5138, 0.6681], ["O", 0.006, 0.5254, 0.6484], ["O", 0.0131, 0.5242, 0.9588], ["O", 0.7521, 0.1994, 0.8722], ["O", 0.3025, 0.7872, 0.6926], ["Mg", 0.9835, 0.7526, 0.8314], ["Al", 0.4889, 0.3416, 0.6645], ["O", 0.8302, 0.5889, 0.7454], ["O", 0.1522, 0.9917, 0.6909], ["O", 0.3269, 0.6912, 0.9614], ["Mg", 0.6456, 0.6833, 0.784], ["O", 0.007, 0.6774, 0.6918], ["O", 0.8522, 0.1589, 0.9569], ["Mg", 0.4954, 0.8275, 0.6727], ["O", 0.2151, 0.1375, 0.7384], ["Mg", 0.8344, 0.0017, 0.6746], ["Mg", 0.6461, 0.9024, 0.7389], ["Al", 0.3596, 0.3538, 0.9443], ["O", 0.5381, 0.1824, 0.9096], ["O", 0.148, 0.9708, 0.8108], ["Al", 0.6604, 0.6737, 0.9455], ["O", 0.2081, 0.4166, 0.8992], ["O", 0.577, 0.3378, 0.8605], ["Al", 0.0184, 0.1996, 0.7659], ["O", 0.8444, 0.7679, 0.8004], ["Mg", 0.8286, 0.5637, 0.7924], ["O", 0.0372, 0.6674, 0.7968], ["Al", 0.5758, 0.9347, 0.8198], ["O", 0.3818, 0.8793, 0.8145], ["O", 0.6265, 0.8344, 0.7997], ["O", 0.6523, 0.8194, 0.9618], ["O", 0.6436, 0.9985, 0.9128], ["Mg", 0.8338, 0.5215, 0.9415], ["O", 0.4466, 0.0986, 0.7114], ["O", 0.3549, 0.2024, 0.9598], ["Mg", 0.7795, 0.859, 0.8309], ["O", 0.6621, 0.9689, 0.6979], ["Al", 0.8139, 0.6943, 0.892], ["Mg", 0.2873, 0.4441, 0.8185], ["O", 0.7958, 0.5478, 0.8373], ["Mg", 0.2745, 0.7507, 0.7761], ["O", 0.7902, 0.6496, 0.9636], ["Al", 0.5481, 0.7306, 0.8736], ["O", 0.5203, 0.5013, 0.647], ["O", 0.2067, 0.6847, 0.9102], ["O", 0.8208, 0.156, 0.6528], ["O", 0.9247, 0.0483, 0.842], ["Al", 0.1476, 0.6672, 0.6699], ["Mg", 0.7778, 0.3638, 0.8496], ["Al", 0.3291, 0.8151, 0.8509], ["O", 0.3463, 0.1851, 0.6504], ["O", 0.4741, 0.6855, 0.9091], ["O", 0.4915, 0.9947, 0.6527], ["O", 0.4202, 0.9825, 0.8681], ["Al", 0.0419, 0.855, 0.9411], ["Mg", 0.9932, 0.5722, 0.7274], ["O", 0.8873, 0.1889, 0.789], ["Mg", 0.1546, 0.1526, 0.6669], ["Al", 0.6106, 0.5059, 0.8426], ["Al", 0.0107, 0.8345, 0.6739], ["Al", 0.5622, 0.3501, 0.8991], ["Al", 0.1702, 0.672, 0.9479], ["O", 0.985, 0.9708, 0.6498], ["O", 0.2429, 0.1557, 0.8662], ["O", 0.4332, 0.6246, 0.691], ["Al", 0.3102, 0.6638, 0.7193], ["O", 0.1992, 0.3351, 0.9579], ["O", 0.5854, 0.4914, 0.8016], ["O", 0.5158, 0.3192, 0.7502], ["O", 0.3673, 0.6836, 0.8616], ["O", 0.488, 0.0022, 0.9586], ["O", 0.8305, 0.6747, 0.6504], ["Al", 0.2954, 0.5991, 0.8973], ["O", 0.6439, 0.1108, 0.8167], ["O", 0.962, 0.0965, 0.9062], ["O", 0.6718, 0.6799, 0.8607], ["O", 0.7199, 0.3443, 0.7824], ["O", 0.7058, 0.3367, 0.959], ["O", 0.1536, 0.8155, 0.9624], ["Al", 0.2821, 0.3393, 0.8736], ["Al", 0.7281, 0.1832, 0.7846], ["Al", 0.5875, 0.0787, 0.8868], ["O", 0.0126, 0.1427, 0.6962], ["O", 0.4243, 0.1793, 0.8086], ["O", 0.9607, 0.4178, 0.8331], ["Al", 0.3817, 0.2126, 0.7257], ["O", 0.4021, 0.3457, 0.9072], ["O", 0.9557, 0.7017, 0.9187], ["Mg", 0.3629, 0.0625, 0.935], ["O", 0.3056, 0.6562, 0.6464], ["Mg", 0.5031, 0.8364, 0.9395], ["O", 0.7098, 0.5124, 0.906], ["O", 0.8388, 0.38, 0.7068], ["Mg", 0.7108, 0.3701, 0.7381], ["O", 0.16, 0.5187, 0.6924], ["O", 0.3505, 0.5297, 0.7408], ["O", 0.9001, 0.8493, 0.7057], ["O", 0.4383, 0.8178, 0.741], ["O", 0.1455, 0.7184, 0.8497], ["O", 0.207, 0.3497, 0.6508], ["Mg", 0.0063, 0.9103, 0.78], ["O", 0.1533, 0.8236, 0.6497], ["O", 0.9816, 0.9547, 0.9595], ["Mg", 0.0714, 0.0196, 0.8881], ["Mg", 0.8268, 0.9745, 0.9374], ["Mg", 0.1065, 0.7729, 0.89], ["O", 0.0419, 0.3343, 0.7423], ["Mg", 0.9943, 0.3176, 0.7014], ["O", 0.64, 0.6989, 0.7415], ["Al", 0.6664, 0.6556, 0.6619], ["O", 0.9614, 0.0229, 0.7542], ["O", 0.7554, 0.7823, 0.9152], ["O", 0.6286, 0.8988, 0.8555], ["Al", 0.4902, 0.5436, 0.718], ["Mg", 0.6742, 0.1584, 0.9429], ["O", 0.631, 0.0827, 0.754], ["O", 0.5043, 0.5136, 0.9587], ["Mg", 0.9632, 0.2457, 0.8297], ["O", 0.6587, 0.8054, 0.6508], ["Al", 0.1918, 0.4642, 0.7619], ["Al", 0.0882, 0.576, 0.8204], ["Mg", 0.4105, 0.1557, 0.8527], ["Mg", 0.3187, 0.9734, 0.6775], ["Mg", 0.0476, 0.2712, 0.929], ["Al", 0.0564, 0.0369, 0.7192], ["O", 0.4256, 0.461, 0.8497], ["O", 0.2254, 0.5694, 0.7993], ["O", 0.6476, 0.3393, 0.6543], ["O", 0.3167, 0.9482, 0.7641], ["Al", 0.4568, 0.9899, 0.7398], ["O", 0.1702, 0.6126, 0.7458], ["Mg", 0.8441, 0.4974, 0.6717], ["Mg", 0.127, 0.1252, 0.8313], ["Mg", 0.6595, 0.1318, 0.6766], ["O", 0.6605, 0.5859, 0.6968]]}, "definitions": "The barrier for holes is the channel's valence edge less the insulator's, and that for electrons is the insulator's conduction edge less the channel's. By our own rule, the glass's valence edge passes over one filled level for every 20 anions, which in oxides usually puts it 0.2 to 0.7 eV under the highest, and with nitrogen can put it further. Its conduction edge passes over up to as many empty levels that are spread over fewer than ten atoms.", "run_times": ["r²SCAN and HSE06 on the channel's crystal (4 atoms): 11 s on 16 vCPUs (Intel Xeon).", "melt, quench and vibrations of the glass with PET-MAD, 6 runs (126 atoms): 1,269 to 2,663 s each on 4 vCPUs (AMD EPYC, Intel Xeon).", "r²SCAN relaxation of the glass in the DFT code, 6 runs (126 atoms): 90 to 244 s each on 16 vCPUs (AMD EPYC, Intel Xeon).", "levels of the glass in the DFT code, once with HSE06 and twice with dielectric-dependent PBE0, 6 runs (126 atoms): 185 to 324 s each on 16 vCPUs (AMD EPYC).", "melt and quench of the insulator on the channel with PET-MAD, 10 runs (312 atoms): 692 to 1,332 s each on 16 vCPUs (AMD EPYC, Intel Xeon).", "r²SCAN relaxation of the stack in the DFT code, 10 runs (402 atoms): 285 to 746 s each on 16 vCPUs (AMD EPYC, Intel Xeon)."]}